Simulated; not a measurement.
{"formula": "ZnSe", "space_group": "F-43m", "property": "a dopant's or impurity's charge states, levels and formation energy", "of": {"defect": "interstitial Ru"}, "series": ["Guests between the atoms in ZnSe (F-43m)", "Ru between the atoms in different crystals"], "results": {"r²SCAN": {"method": {"name": "r²SCAN supercell at one k-point, searched from several starting structures in PBEsol, corrected for its size, and set against HSE06's band edges, with the energies of the states that are stable or nearly so from a larger supercell of 128 atoms", "program": "VASP 6.6.1 for the supercells and the alignment of the band edges, and our DFT code for the host's permittivities, gap in HSE06 and competing phases, with our own scripts for the search, the relaxations and the size correction", "known_error": "As it's run here, against 10 measured levels of interstitials (all in Si or Ge), this method was 0.08 eV off on average, or 7% of the gap (18% at worst), where guessing mid-gap is 27% off. Any that it didn't find in the gap (2) count as at its edge. That passed our mark. As it's run here, against 33 measured levels of 4d and 5d metals on a site (21 in Si or Ge), this method was 0.18 eV off on average, or 14% of the gap (35% at worst), and mostly too high, where guessing mid-gap is 26% off. Any that it didn't find in the gap (5) count as at its edge. That passed our mark. The tests of the method as it's run here weren't blind: the calculation, and our rules for which values count, were refined after results on those cases had been seen, though nothing was fitted to them. Formation energies were checked only for 8 interstitial 3d metals in Si, and were 0.43 eV (16%) from measured ones on average, and mostly too low.", "formation_energies": "They are VASP's, all lowered by 0.08 eV, which is our DFT code's difference from it on single points at a charge of +1, each with its own elements. That is because VASP's PAW files here are lighter."}, "values": {"host_band_gap_in_HSE06_eV": 2.42, "stable_charges": [2, 1, 0], "transition_levels": [{"charges": "+2/+1", "above_valence_band_eV": 0.91, "below_conduction_band_eV": 1.51}, {"charges": "+1/0", "above_valence_band_eV": 1.5, "below_conduction_band_eV": 0.92}], "formation_energy_with_fermi_level_at_valence_band_top_eV": {"+3": 2.06, "+2": 1.22, "+1": 2.13, "0": 3.63, "-1": 6.41, "-2": 9.15}, "formation_energy_with_fermi_level_in_mid_gap_eV": 3.34, "growth_for_these_energies": {"favours_the_defect": "most", "chemical_potentials_from_elements_at_0_K_eV": {"Ru": 0.0}, "in_equilibrium_with": ["elemental Ru"]}, "unpaired_electrons": {"+2": 0, "+1": 1, "0": 2}, "capture_of_a_carrier": {"charge_before": 0, "captures": "hole", "zero_phonon_line_eV": 1.5, "relaxation_energy_eV": 0.43, "mean_phonon_energy_meV": 19, "huang_rhys_factor": 23.0, "classical_barrier_to_nonradiative_capture_eV": 0.66, "emission_peak_if_radiative_eV": 1.07, "emission_width_at_300_K_eV": 0.36}}, "bader_charges": {"method": "Bader's partition of r²SCAN's density in our DFT code, on VASP's structures and spins, in units of e. They are usually much smaller than formal charges.", "by_the_cell's_charge": {"+2": {"guest": 0.39, "nearest_neighbours": [{"element": "Zn", "count": 4, "mean_charge": 0.84, "in_the_perfect_crystal": 0.84}, {"element": "Se", "count": 6, "mean_charge": -0.77, "in_the_perfect_crystal": -0.84}]}, "+1": {"guest": 0.23, "nearest_neighbours": [{"element": "Zn", "count": 4, "mean_charge": 0.82, "in_the_perfect_crystal": 0.84}, {"element": "Se", "count": 6, "mean_charge": -0.8, "in_the_perfect_crystal": -0.84}]}, "0": {"guest": 0.07, "nearest_neighbours": [{"element": "Zn", "count": 4, "mean_charge": 0.8, "in_the_perfect_crystal": 0.84}, {"element": "Se", "count": 6, "mean_charge": -0.83, "in_the_perfect_crystal": -0.84}]}}}, "second_code": {"method": "Our DFT code repeated the stable states in r²SCAN as single points on VASP's structures and spins, with its own PAW files and its own energies of the elements. It then searched each for a lower electronic state, with the spin free and the atoms held. The structures, the band edges, any change in a larger supercell and any hydrogen-like estimate are taken from the first calculation, so those aren't checked.", "levels_above_valence_band": {"(+2/+1)": {"VASP_eV": 0.91, "dft_eV": 0.88, "difference_as_percent_of_the_gap": -1.0}, "(+1/0)": {"VASP_eV": 1.5, "dft_eV": 1.47, "difference_as_percent_of_the_gap": -1.3}}, "formation_energy_from_the_elements_in_mid_gap": {"VASP_eV": 3.42, "dft_eV": 3.34, "difference_as_percent": -2.3}, "search_by_charge": {"+2": "It found no state more than 0.05 eV lower.", "+1": "It found no state more than 0.05 eV lower.", "0": "It found no state more than 0.05 eV lower."}}, "g0w0": {"method": "Our DFT code ran G₀W₀ from r²SCAN, without spin–orbit coupling, on the host's own cell, with a k-mesh of 4×4×4, and on the defect's closed shells, with the supercell's 54 sites and one k-point. A closed shell's quasiparticle gives the level with the atoms held, and our own code corrects that for the cell's size, taking its charge as a point. VASP's energy of the relaxation that follows is added where an electron leaves, and subtracted where one arrives. A level that takes several electrons at once is the mean of its steps. These levels weren't converged in the cell's size or checked against measurements, and a d or f level can depend strongly on the functional from which G₀W₀ starts.", "host's_gap_eV": 2.77, "levels": {"(+2/+1)": {"r²SCAN's_level_as_percent_of_HSE06's_gap": 37, "G₀W₀'s_level_above_its_valence_band_eV": 1.18, "as_percent_of_its_gap": 43, "steps": [{"from_charge": 2, "to_charge": 1, "G₀W₀'s_level_with_the_atoms_held_eV": 1.51, "r²SCAN's_relaxation_energy_eV": 0.41, "change_in_a_larger_supercell_eV": 0.08}]}}}}, "HSE06": {"method": {"name": "HSE06 supercell at one k-point, with the atoms relaxed from where r²SCAN left them after a search in PBEsol, and corrected for its size, with r²SCAN's changes of energy in a larger supercell of 128 atoms", "program": "Our DFT code, after the semilocal runs in VASP 6.6.1, with our own scripts for the search, the relaxations and the size correction", "known_error": "As it's run here, against 9 measured levels of interstitials (all in Si or Ge), this method was 0.13 eV off on average, or 12% of the gap (28% at worst), where guessing mid-gap is 26% off. Any that it didn't find in the gap (2) count as at its edge. That missed our pass mark, since it lacked over a fifth of the levels. It gave no value for 1 more. As it's run here, against 33 measured levels of 4d and 5d metals on a site (21 in Si or Ge), this method was 0.12 eV off on average, or 10% of the gap (32% at worst), and mostly too high, where guessing mid-gap is 26% off. Any that it didn't find in the gap (6) count as at its edge. That passed our mark. The tests of the method as it's run here weren't blind: the calculation, and our rules for which values count, were refined after results on those cases had been seen, though nothing was fitted to them."}, "values": {"host_band_gap_eV": 2.42, "stable_charges": [2, 1, 0], "transition_levels": [{"charges": "+2/+1", "above_valence_band_eV": 0.87, "below_conduction_band_eV": 1.55}, {"charges": "+1/0", "above_valence_band_eV": 1.6, "below_conduction_band_eV": 0.83}], "capture_of_a_carrier": {"charge_before": 2, "captures": "electron", "zero_phonon_line_eV": 1.55, "relaxation_energy_eV": 0.47, "mean_phonon_energy_meV": 20, "huang_rhys_factor": 23.5, "classical_barrier_to_nonradiative_capture_eV": 0.63, "emission_peak_if_radiative_eV": 1.08, "emission_width_at_300_K_eV": 0.37}}}, "DD-RSH-CAM": {"method": {"name": "DD-RSH-CAM supercell at one k-point, with the atoms relaxed from where r²SCAN left them after a search in PBEsol, and corrected for its size, with r²SCAN's changes of energy in a larger supercell of 128 atoms", "program": "Our DFT code, after the semilocal runs in VASP 6.6.1, with our own scripts for the search, the relaxations and the size correction", "known_error": "As it's run here, against 9 measured levels of interstitials (all in Si or Ge), this method was 0.23 eV off on average, or 20% of the gap (54% at worst), and mostly too high, where guessing mid-gap is 26% off. Any that it didn't find in the gap (2) count as at its edge. That missed our pass mark, since it lacked over a fifth of the levels. It gave no value for 1 more. As it's run here, against 31 measured levels of 4d and 5d metals on a site (21 in Si or Ge), this method was 0.17 eV off on average, or 13% of the gap (32% at worst), and mostly too high, where guessing mid-gap is 25% off. Any that it didn't find in the gap (6) count as at its edge. That passed our mark. It gave no value for 2 more. The tests of the method as it's run here weren't blind: the calculation, and our rules for which values count, were refined after results on those cases had been seen, though nothing was fitted to them."}, "values": {"host_band_gap_eV": 3.08, "stable_charges": [2, 1, 0], "transition_levels": [{"charges": "+2/+1", "above_valence_band_eV": 1.11, "below_conduction_band_eV": 1.97}, {"charges": "+1/0", "above_valence_band_eV": 1.88, "below_conduction_band_eV": 1.2}], "capture_of_a_carrier": {"charge_before": 0, "captures": "hole", "zero_phonon_line_eV": 1.88, "relaxation_energy_eV": 0.46, "mean_phonon_energy_meV": 20, "huang_rhys_factor": 23.0, "classical_barrier_to_nonradiative_capture_eV": 1.1, "emission_peak_if_radiative_eV": 1.42, "emission_width_at_300_K_eV": 0.37}}}}, "agreement": "The functionals r²SCAN, HSE06 and DD-RSH-CAM agree that this defect can turn positive (a donor level), and that it is stable at a charge of +2, +1 and 0. A level counts here however deep it is, and needn't dope the crystal. Of the levels that can be compared, (+1/0) differs most: r²SCAN, HSE06 and DD-RSH-CAM put it 62%, 66% and 61% of the way up their gaps, and differ by 5% of the gap. These results aren't independent: the hybrids start from r²SCAN's structures and spins, or from each other's, and try no other charge, and r²SCAN takes HSE06's band edges.", "formation_energy_from_the_elements_in_mid_gap": {"about": "The guest comes from its element at 0 K, and any atom that it replaces returns to its own, so no compound limits their chemical potentials. The Fermi level is in the middle of HSE06's gap, and each method has its own lowest charge there. The elements have r²SCAN's structures and magnetic orders in each method, but for weak moments and moves worth under 0.05 eV, and any change that r²SCAN found in a larger supercell is added in each. Unless it's noted otherwise, the r²SCAN and rev-vdW-DF2 values are VASP's, shifted by our DFT code's difference from it on single points in r²SCAN. The HSE06 value comes from the same code and supercells as its levels, with no dispersion forces. The rev-vdW-DF2 value comes from single points in VASP on r²SCAN's structures and spins, at each charge within 0.5 eV of the lowest in r²SCAN. HSE06's and rev-vdW-DF2's formation energies haven't been checked against measurements. HSE06's value rests on elemental Ru, and a hybrid is poorly suited to a metal with partly filled d bands.", "r²SCAN": {"program": "VASP, shifted towards our DFT code", "charge": 1, "energy_eV": 3.34}, "HSE06": {"program": "our DFT code", "charge": 1, "energy_eV": 2.83, "by_charge_with_fermi_level_at_valence_band_top_eV": {"+2": 0.74, "+1": 1.62, "0": 3.21}}, "rev-vdW-DF2": {"program": "VASP, shifted towards our DFT code", "charge": 1, "energy_eV": 3.54}, "agreement": {"on_the_sign": "they agree", "spread_eV": 0.71, "spread_as_percent_of_the_mean_size": 22}}, "explaining_quantities": {"about": "These are for the first supercell, and the charges that came out stable, except those whose energy is only an estimate. Each functional relaxes from the last one's structure, and stops once it's predicted to gain under 8 meV more (16 in r²SCAN, after its first step), so distances may be a few hundredths of an Å off its own minimum, or still the last one's. One k-point can split bonds that should be equal, by as much as 6% for a soft centre in a narrow gap, and so a splitting of that size doesn't show a real distortion. A guest's move off its site may be false too. Orbitals are Kohn–Sham ones at the supercell's one k-point, which misses the band edges, and count from that functional's own valence-band top with no correction for the cell's charge, so they aren't transition levels. The nearest atoms needn't all be bonded.", "host_band_edges_on_r²SCAN's_structure_with_the_mean_potentials_aligned": {"r²SCAN": {"valence_band_top_eV": 0.0, "conduction_band_bottom_eV": 1.86}, "HSE06": {"valence_band_top_eV": -0.34, "conduction_band_bottom_eV": 2.08}}, "host_static_permittivity_in_r²SCAN_principal_values": [9.5, 9.5, 9.5], "r²SCAN": {"moments_and_shares": "within VASP's atomic spheres", "by_charge": {"+2": {"nearest_atoms_Å": {"Zn": [2.67, 2.67, 2.69, 2.69], "Se": [2.75, 2.75, 2.75, 2.76, 2.76, 2.76]}, "largest_move_of_a_host_atom_Å": 0.24, "the_cell's_moment_μB": 0, "highest_filled_orbital": {"eV": -0.15, "percent_on_the_guest": 30}, "lowest_empty_orbital": {"eV": 1.27, "percent_on_the_guest": 67}}, "+1": {"nearest_atoms_Å": {"Zn": [2.6, 2.61, 2.63, 2.63], "Se": [2.72, 2.72, 2.73, 2.74, 3.03, 3.04]}, "largest_move_of_a_host_atom_Å": 0.23, "the_cell's_moment_μB": 1, "moment_on_the_guest_μB": 0.87, "highest_filled_orbital": {"eV": 0.66, "percent_on_the_guest": 65}, "lowest_empty_orbital": {"eV": 1.55, "percent_on_the_guest": 66}}, "0": {"nearest_atoms_Å": {"Zn": [2.55, 2.55, 2.57, 2.57], "Se": [2.88, 2.88, 2.89, 2.89, 2.89, 2.9]}, "largest_move_of_a_host_atom_Å": 0.11, "the_cell's_moment_μB": 2, "moment_on_the_guest_μB": 1.72, "highest_filled_orbital": {"eV": 1.19, "percent_on_the_guest": 69}, "lowest_empty_orbital": {"eV": 2.88, "percent_on_the_guest": 4}}}}, "HSE06": {"moments_and_shares": "Hirshfeld's and Voronoi's, in our DFT code", "by_charge": {"+2": {"nearest_atoms_Å": {"Zn": [2.69, 2.69, 2.71, 2.71], "Se": [2.72, 2.72, 2.72, 2.73, 2.73, 2.73]}, "largest_move_of_a_host_atom_Å": 0.25, "the_cell's_moment_μB": 0, "highest_filled_orbital": {"eV": -0.22, "percent_on_the_guest": 2}, "lowest_empty_orbital": {"eV": 2.08, "percent_on_the_guest": 53}}, "+1": {"nearest_atoms_Å": {"Zn": [2.62, 2.62, 2.64, 2.64], "Se": [2.7, 2.7, 2.71, 2.71, 3.0, 3.01]}, "largest_move_of_a_host_atom_Å": 0.23, "the_cell's_moment_μB": 1, "moment_on_the_guest_μB": 0.82, "highest_filled_orbital": {"eV": 0.52, "percent_on_the_guest": 46}, "lowest_empty_orbital": {"eV": 2.49, "percent_on_the_guest": 54}}, "0": {"nearest_atoms_Å": {"Zn": [2.56, 2.57, 2.58, 2.58], "Se": [2.84, 2.85, 2.85, 2.85, 2.85, 2.87]}, "largest_move_of_a_host_atom_Å": 0.12, "the_cell's_moment_μB": 2, "moment_on_the_guest_μB": 1.64, "highest_filled_orbital": {"eV": 1.12, "percent_on_the_guest": 52}, "lowest_empty_orbital": {"eV": 3.5, "percent_on_the_guest": 2}}}}, "DD-RSH-CAM": {"moments_and_shares": "Hirshfeld's and Voronoi's, in our DFT code", "by_charge": {"+2": {"nearest_atoms_Å": {"Zn": [2.7, 2.71, 2.72, 2.72], "Se": [2.71, 2.71, 2.71, 2.71, 2.71, 2.71]}, "largest_move_of_a_host_atom_Å": 0.27, "the_cell's_moment_μB": 0, "highest_filled_orbital": {"eV": -0.23, "percent_on_the_guest": 1}, "lowest_empty_orbital": {"eV": 2.82, "percent_on_the_guest": 53}}, "+1": {"nearest_atoms_Å": {"Zn": [2.63, 2.63, 2.65, 2.65], "Se": [2.69, 2.69, 2.7, 2.7, 2.99, 3.0]}, "largest_move_of_a_host_atom_Å": 0.24, "the_cell's_moment_μB": 1, "moment_on_the_guest_μB": 0.86, "highest_filled_orbital": {"eV": 0.37, "percent_on_the_guest": 40}, "lowest_empty_orbital": {"eV": 3.26, "percent_on_the_guest": 53}}, "0": {"nearest_atoms_Å": {"Zn": [2.56, 2.56, 2.58, 2.58], "Se": [2.85, 2.85, 2.85, 2.86, 2.86, 2.87]}, "largest_move_of_a_host_atom_Å": 0.12, "the_cell's_moment_μB": 2, "moment_on_the_guest_μB": 1.71, "highest_filled_orbital": {"eV": 1.06, "percent_on_the_guest": 64}, "lowest_empty_orbital": {"eV": 4.16, "percent_on_the_guest": 2}}}}}, "structure": {"host": {"relaxed_in": "r²SCAN", "relaxed_by": "our DFT code", "cell": {"a": 5.667}, "sites": [["Zn", "4a", 0, 0, 0], ["Se", "4c", 0.25, 0.25, 0.25]], "starting_structure": "a measured one from the Crystallography Open Database"}, "defect_in_r²SCAN": {"supercell_vectors_Å": [[-8.5, 0.0, 8.5], [0.0, 8.5, 8.5], [-8.5, 8.5, 0.0]], "the_16_nearest_atoms_from_the_guest_by_charge_Å": {"+2": [["Zn", -1.54, 1.55, -1.53], ["Zn", 1.54, 1.54, 1.54], ["Zn", -1.55, -1.55, 1.55], ["Zn", 1.56, -1.55, -1.56], ["Se", 0.01, 2.75, 0.0], ["Se", -2.75, -0.01, 0.02], ["Se", 0.02, -0.01, -2.75], ["Se", -0.01, -0.01, 2.76], ["Se", 2.76, -0.01, -0.01], ["Se", 0.0, -2.76, 0.0], ["Zn", 1.44, -1.44, 4.25], ["Zn", 1.44, -4.25, 1.44], ["Zn", -4.25, -1.44, -1.44], ["Zn", -1.44, -1.44, -4.25], ["Zn", 4.25, -1.44, 1.44], ["Zn", -1.44, -4.25, -1.44]], "+1": [["Zn", -1.43, 1.63, -1.44], ["Zn", 1.43, 1.64, 1.44], ["Zn", -1.45, -1.65, 1.46], ["Zn", 1.45, -1.65, -1.46], ["Se", -2.72, -0.02, 0.02], ["Se", 2.72, -0.01, -0.02], ["Se", 0.02, -0.02, -2.73], ["Se", -0.02, -0.01, 2.74], ["Se", 0.0, 3.03, 0.0], ["Se", 0.0, -3.04, 0.0], ["Zn", 4.18, -1.41, 1.43], ["Zn", -4.18, -1.42, -1.43], ["Zn", -4.19, 1.41, 1.45], ["Zn", 1.43, -1.42, 4.19], ["Zn", 4.19, 1.42, -1.45], ["Zn", -1.44, -1.42, -4.2]], "0": [["Zn", -1.47, 1.47, -1.47], ["Zn", 1.47, 1.48, 1.47], ["Zn", -1.48, -1.49, 1.48], ["Zn", 1.48, -1.49, -1.48], ["Se", 0.0, 2.88, 0.0], ["Se", 0.0, -0.02, -2.88], ["Se", -2.89, -0.02, 0.0], ["Se", 0.0, -0.01, 2.89], ["Se", 2.89, -0.02, 0.0], ["Se", 0.0, -2.9, 0.0], ["Zn", 1.43, 4.25, -1.43], ["Zn", -1.43, 4.25, 1.43], ["Zn", 1.43, 1.41, -4.25], ["Zn", -1.43, 1.41, 4.26], ["Zn", -4.25, 1.41, 1.43], ["Zn", 4.26, 1.41, -1.43]]}}}, "notes": {"on all the methods": ["Charges from +4 to −2 were calculated, in a supercell of 54 atoms whose images lie 12.0 Å apart. There, at one mean-value k-point, away from Γ, VASP relaxed 83 defect structures with PBEsol, and then, with r²SCAN, the best at each charge that the defect held. A relaxation stops, often at its first step in the second functional, once it is predicted to gain under 4 meV more in the first or 8 meV in the second (16 after its first step), and that gain is counted. One that runs out of steps may have up to 50 meV left. The size correction (after Kumagai and Oba) uses a static permittivity of 9.5. Of the structures in PBEsol, 48 began from random places, at charges of +2, +1, 0 and −1. Where PBEsol left other forms near the best there, the lowest few were relaxed in r²SCAN too. Last, seven in PBEsol began from the best structure of a nearby charge. That stage found no clearly lower state that is counted.", "Only its likeliest places and some random ones were calculated, so a lower one may have been missed.", "A guest that takes a host atom's site, and leaves that atom between the others, can count as this defect too, but the search often misses such forms. The values aren't compared with those of the two as separate defects, which may cost less.", "Only the nearest neighbours are listed, so longer bonds may be left out.", "Every value leaves out spin–orbit coupling, which in r²SCAN narrows the host's gap by 0.12 eV (7%).", "The host was relaxed with its symmetry kept. On a coarser k-mesh that both codes took, VASP's gap with the supercell's PAW files differs from our DFT code's in HSE06 by −0.020 eV (−0.8%), and in DD-RSH-CAM by −0.033 eV (−1.1%).", "DD-RSH-CAM's share of exact exchange comes from the electronic permittivity in r²SCAN, and wasn't made self-consistent. Fitted to the screening in the random-phase approximation on r²SCAN's bands, its inverse range is 1.23 Å⁻¹.", "The search can still miss a lower structure. In 91 settled defects of a random sample, twelve further random starting structures at each charge that they held lowered the least energy at some Fermi level by over 0.1 eV in 11, in r²SCAN's first supercell. The median of those falls was 0.4 eV (17% of the gap), and the largest 1.9 eV. Counting unstable charges too, 27 of 424 states fell by over 0.1 eV. This record's values include no such further random structures.", "To scale any error here, 0.1 eV is 4.1% of this crystal's gap in HSE06. The tests and other runs of ours that the methods' notes cite mostly used earlier builds of the programs."], "on r²SCAN": ["Aligned by the mean electrostatic potential, HSE06's valence-band top lies 0.34 eV below r²SCAN's, and its conduction-band bottom 0.22 eV above r²SCAN's, whose gap is 1.86 eV with the supercell's settings. Unless it is said below, a deep level stays put while those edges move, so its depth changes by that edge's shift.", "With r²SCAN, VASP also relaxed the states that are stable or nearly so in a larger supercell, of 128 atoms whose images lie 16.0 Å apart, and corrected them likewise. That changed their energies by −0.07 eV at +2, +0.01 eV at +1, −0.01 eV at 0 and +0.07 eV at −1. The results include those changes, while the structures and the relaxation that follows a capture are the first cell's. Any other charge takes the change of the nearest one that was repeated. Counting from the valence-band top, the first cell alone gave (+2/+1) at 0.82 eV; (+1/0) at 1.52 eV.", "No negative state was found to be stable in the gap (though the crossing (0/−1) lies only 0.36 eV inside the conduction band).", "At a charge of +2, it has 4 Zn at 2.67 to 2.69 Å and 6 Se at 2.76 Å. At a charge of +1, with one unpaired electron and 83% of the atoms' spin on one Ru, it has 4 Zn at 2.60 to 2.63 Å and 6 Se at 2.72 to 3.04 Å. At a charge of 0, with two unpaired electrons and 88% of the atoms' spin on one Ru, it has 4 Zn at 2.56 Å and 6 Se at 2.89 Å.", "At a charge of −2 it or the atoms near it can rearrange, but the best such structure that was found misses being stable by 0.68 eV where it comes nearest: it has 4 Zn at 2.36 to 2.60 Å and 3 Se at 2.46 to 2.86 Å, and one Zn atom has moved 1.6 Å towards it.", "At a charge of 0 the defect can capture a hole from the valence-band top, which frees 1.50 eV. The atoms then move, by 5.5 amu^½ Å in mass-weighted distance, and give 0.43 eV to phonons, so the emission peaks at 1.07 eV. Of that relaxation, 0.10 eV is the correction for the cell's size, mostly for the ions' polarisation beyond it. The motion and its forces are only those within the cell. By the forces that set off that motion, the phonons' mean energy is 19 meV, and so the Huang–Rhys factor is 23. That makes the band 0.21 eV wide at half its height in the cold, and 0.36 eV at 300 K. The two states' parabolas cross 0.66 eV up, which is the classical barrier to capture without light. Any error in HSE06's gap passes into these energies. Stiff modes rule the phonons' mean energy, so the Huang–Rhys factor is a lower bound. This isn't the light of a transition within Ru's own d or f shells, which wasn't calculated. In our tests of an earlier version of this method in GaN, emission peaks were 0.15 to 0.9 eV too low, or 4 to 26% of its gap.", "Where Ru has a partly filled d or f shell, its levels are less sure, since r²SCAN misplaces such a shell.", "With the Fermi level at the valence-band top, the formation energy is 2.94 eV at a charge of +4. By these runs that charge is never stable, and in a larger cell the defect may not keep it.", "At a charge of +3, where it isn't stable, the last carriers may be the band's own, which only so small a cell holds near the defect. The size correction reaches 2.0 eV in the first supercell, so the energy at a charge of +3 is less sure. HSE06 often makes so wide a gap too narrow, by a few tenths of an eV or, in the widest, by over 2 eV, so levels may lie further from one edge or both than is given, and one just inside the true gap may be missed. The edges' error also passes into the formation energies of charged states, and of those with a shallow or localised carrier.", "The chemical potentials rest on energies at 0 K in r²SCAN, by our DFT code, of the elements, the host and any competing phases, each relaxed within its symmetry and searched for lower magnetic states in small cells. Those phases were picked from lists of known and predicted crystals by earlier calculations and learned potentials' estimates, so one may have been missed. Unmeasured cells that seem to be only the host with a little of the guest weren't counted."], "on HSE06": ["Our DFT code then relaxed the perfect cell and seven of the defect's structures in HSE06, on the same lattice. The perfect cell's atoms hardly moved. The valence-band top is the perfect cell's highest level, moved by HSE06's step from its k-point to the true top, and the gap of 2.4 eV is HSE06's by our DFT code.", "At each structure's end our DFT code searched for a lower electronic state, with the net spin free. The atoms were held in that search, so it can miss a state that is lower only once they have moved. For the states that count it found none more than 0.03 eV lower.", "With r²SCAN, VASP also relaxed the states that are stable or nearly so in a larger supercell, of 128 atoms whose images lie 16.0 Å apart, and corrected them likewise. That changed their energies by −0.07 eV at +2, +0.01 eV at +1, −0.01 eV at 0 and +0.07 eV at −1. HSE06 wasn't run in that cell, and its energies at those charges are given the same changes. Any other charge takes the change of the nearest one that was repeated.", "As the Fermi level rises through the gap, the defect's charge goes from +2 to +1, then 0. (+2/+1) lies 0.87 eV above the valence-band top and 1.55 eV below the conduction-band bottom. (+1/0) lies 1.60 eV above the valence-band top and 0.83 eV below the conduction-band bottom. No negative state was found to be stable in the gap.", "Counting from the valence-band top, the study from r²SCAN's energies, in the same gap, has (+2/+1) at 0.91 eV; (+1/0) at 1.50 eV.", "At a charge of +2, it has 4 Zn at 2.70 Å and 6 Se at 2.72 Å. At a charge of +1, with one unpaired electron and 78% of the atoms' spin on one Ru, it has 4 Zn at 2.63 Å and 6 Se at 2.70 to 3.01 Å. At a charge of 0, with two unpaired electrons and 82% of the atoms' spin on one Ru, it has 4 Zn at 2.57 Å and 6 Se at 2.84 to 2.87 Å.", "The defect's own relaxation in HSE06 gained 0.05 eV at +4, 0.09 eV at +3, 0.03 eV at +2, 0.02 eV at +1, 0.01 eV at 0, 0.02 eV at −1 and 0.02 eV at −2.", "At a charge of +2 the defect can capture an electron from the conduction-band bottom, which frees 1.55 eV. The atoms then move, by 5.6 amu^½ Å in mass-weighted distance, and give 0.47 eV to phonons, so the emission peaks at 1.08 eV. Of that relaxation, 0.08 eV is the correction for the cell's size, mostly for the ions' polarisation beyond it. The motion and its forces are only those within the cell. By the forces that set off that motion, the phonons' mean energy is 20 meV, and so the Huang–Rhys factor is 24. That makes the band 0.23 eV wide at half its height in the cold, and 0.37 eV at 300 K. The two states' parabolas cross 0.63 eV up, which is the classical barrier to capture without light. Any error in HSE06's gap passes into these energies. Stiff modes rule the phonons' mean energy, so the Huang–Rhys factor is a lower bound. This isn't the light of a transition within Ru's own d or f shells, which wasn't calculated. This hybrid's light, as it's calculated here, wasn't checked against measurement.", "Where Ru has a partly filled d or f shell, its levels are less sure, since its starting structures and spins come from semilocal functionals, and a hybrid too can misplace such a shell.", "HSE06 often makes so wide a gap too narrow, by a few tenths of an eV or, in the widest, by over 2 eV, so levels may lie further from one edge or both than is given, and one just inside the true gap may be missed."], "on DD-RSH-CAM": ["Our DFT code then relaxed the perfect cell and seven of the defect's structures in DD-RSH-CAM, on the same lattice. The perfect cell's atoms hardly moved. The valence-band top is the perfect cell's highest level, moved by DD-RSH-CAM's step from its k-point to the true top, and the gap of 3.1 eV is DD-RSH-CAM's by our DFT code. DD-RSH-CAM's share of exact exchange falls from 100% at short range to 16% at long range, which is the inverse of the crystal's electronic permittivity, and is half way between at 0.4 Å.", "At each structure's end our DFT code searched for a lower electronic state, with the net spin free. The atoms were held in that search, so it can miss a state that is lower only once they have moved. For the states that count it found none more than 0.03 eV lower.", "With r²SCAN, VASP also relaxed the states that are stable or nearly so in a larger supercell, of 128 atoms whose images lie 16.0 Å apart, and corrected them likewise. That changed their energies by −0.07 eV at +2, +0.01 eV at +1, −0.01 eV at 0 and +0.07 eV at −1. DD-RSH-CAM wasn't run in that cell, and its energies at those charges are given the same changes. Any other charge takes the change of the nearest one that was repeated.", "As the Fermi level rises through the gap, the defect's charge goes from +2 to +1, then 0. (+2/+1) lies 1.11 eV above the valence-band top and 1.97 eV below the conduction-band bottom. (+1/0) lies 1.88 eV above the valence-band top and 1.20 eV below the conduction-band bottom. No negative state was found to be stable in the gap.", "Counting from the valence-band top, the study from r²SCAN's energies, in HSE06's gap of 2.4 eV, has (+2/+1) at 0.91 eV; (+1/0) at 1.50 eV. That puts (+2/+1) 1.52 eV and (+1/0) 0.92 eV below HSE06's conduction-band bottom.", "At a charge of +2, it has 4 Zn at 2.71 Å and 6 Se at 2.71 Å. At a charge of +1, with one unpaired electron and 80% of the atoms' spin on one Ru, it has 4 Zn at 2.64 Å and 6 Se at 2.69 to 3.00 Å. At a charge of 0, with two unpaired electrons and 86% of the atoms' spin on one Ru, it has 4 Zn at 2.57 Å and 6 Se at 2.86 Å.", "In DD-RSH-CAM some of the charge is in a band at a charge of +3, so that state is left out.", "The defect's own relaxation in DD-RSH-CAM gained 0.10 eV at +4, 0.06 eV at +2, 0.04 eV at +1, 0.02 eV at 0, 0.05 eV at −1 and 0.06 eV at −2.", "At a charge of 0 the defect can capture a hole from the valence-band top, which frees 1.88 eV. The atoms then move, by 5.5 amu^½ Å in mass-weighted distance, and give 0.46 eV to phonons, so the emission peaks at 1.42 eV. Of that relaxation, 0.10 eV is the correction for the cell's size, mostly for the ions' polarisation beyond it. The motion and its forces are only those within the cell. By the forces that set off that motion, the phonons' mean energy is 20 meV, and so the Huang–Rhys factor is 23. That makes the band 0.22 eV wide at half its height in the cold, and 0.37 eV at 300 K. The two states' parabolas cross 1.1 eV up, which is the classical barrier to capture without light. Any error in DD-RSH-CAM's gap passes into these energies. Stiff modes rule the phonons' mean energy, so the Huang–Rhys factor is a lower bound. This isn't the light of a transition within Ru's own d or f shells, which wasn't calculated. This hybrid's light, as it's calculated here, wasn't checked against measurement.", "Where Ru has a partly filled d or f shell, its levels are less sure, since its starting structures and spins come from semilocal functionals, and a hybrid too can misplace such a shell."]}, "run_times": ["HSE06 single point, with a search for lower states, in our DFT code (54 atoms): 14 s on one H200.", "HSE06 relaxation, with a search for lower states, in our DFT code (54 atoms): 19 s on one H200.", "HSE06 band edges of the host in our DFT code (2 atoms): 6 s on 16 vCPUs (AMD EPYC).", "HSE06 relaxation, with a search for lower states, in our DFT code, 7 runs (55 atoms): 482 to 3,998 s each on 8 vCPUs (AMD EPYC, Intel Xeon).", "DD-RSH-CAM single point, with a search for lower states, in our DFT code (54 atoms): 23 s on one H100.", "DD-RSH-CAM relaxation, with a search for lower states, in our DFT code (54 atoms): 20 s on one H100.", "DD-RSH-CAM band edges of the host in our DFT code (2 atoms): 9 s on 16 vCPUs (AMD EPYC).", "DD-RSH-CAM relaxation, with a search for lower states, in our DFT code, 7 runs (55 atoms): 393 to 3,781 s each on 8 vCPUs (AMD EPYC, Intel Xeon).", "HSE06 single point, with a search for lower states, in our DFT code (55 atoms): 2,285 s on 8 vCPUs (Intel Xeon).", "DD-RSH-CAM single point, with a search for lower states, in our DFT code (55 atoms): 1,820 s on 8 vCPUs (AMD EPYC).", "HSE06 single point of a reference in our DFT code (2 atoms): 35 s on 8 vCPUs (AMD EPYC).", "r²SCAN single point, with a search for lower states, in our DFT code, 4 runs (54 to 55 atoms): 35 to 157 s each on 8 vCPUs (AMD EPYC, Intel Xeon).", "r²SCAN single point of a reference in our DFT code (2 atoms): 6 s on 8 vCPUs (AMD EPYC).", "G₀W₀ of the host in our DFT code (2 atoms): 6 s on 16 vCPUs (AMD EPYC).", "G₀W₀ of a doped supercell in our DFT code (55 atoms): 65 s on 16 vCPUs (AMD EPYC)."]}